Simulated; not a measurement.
{"formula": "Nb2Ru3Ge2", "space_group": "R3m", "property": "Pockels effect", "method": {"name": "r²SCAN perturbation theory for χ⁽²⁾, the Raman tensors, the Born charges and the vibrations at Γ, in a clamped cell at 0 K and at low optical frequency", "program": "The DFT code, with our own scripts for combining those by Veithen, Gonze and Ghosez's formula", "known_error": "The error of these figures isn't known, since our tests against measurement counted no such run."}, "notes": ["The remaining notes are on the crystal's structure and ground state.", "In an intermetallic compound, boride, carbide or silicide of a transition metal, the gap in r²SCAN can be too wide as well as too narrow."], "caution": "Some of these results are doubtful; see the notes after them.", "values": {"largest_r_pm_per_V": null, "largest_n3r_pm_per_V": null, "largest_n3r_over_the_permittivity_along_the_field_pm_per_V": null}, "structure": {"cell": {"a": 4.29, "c": 20.887}, "sites": [["Nb", "3a", 0, 0, 0], ["Nb", "3a", 0, 0, 0.4899], ["Ru", "3a", 0, 0, 0.1223], ["Ru", "3a", 0, 0, 0.6185], ["Ru", "3a", 0, 0, 0.8713], ["Ge", "3a", 0, 0, 0.2527], ["Ge", "3a", 0, 0, 0.7411]], "relaxed_in": "r²SCAN", "starting_structure": "a calculated one from the Open Quantum Materials Database"}, "ground_state": {"method": "r²SCAN", "program": "dft", "energy_above_hull_meV_per_atom": 0, "magnetic_order": "none"}, "notes_on_the_results": {"notes": ["This run failed a check, so its figures are only in these notes, as calculated, and aren't given as values. In r²SCAN the gap is only 0.27 eV, under our limit of 0.3 eV, below which a response of third order may be far off.", "The electrons' response keeps r²SCAN's own gap, which is about 0.3 eV on its k-mesh, though a mesh can miss the band edges. The cell is clamped, as above its acoustic resonances, so the part that a piezoelectric strain adds is left out.", "r in pm/V, with its electrons' and its ions' parts in brackets, and x along a and z along c: r₃₃ = −2.04 (−1.57, −0.47), r₅₁ = +0.27 (+0.04, +0.24), r₁₃ = +0.23 (+0.03, +0.20), r₂₂ = +0.15 (−0.14, +0.29), and symmetry gives the rest.", "The largest coefficient for any polarisation of the light and direction of the field is 2.04 pm/V, for light polarised along c and a field along c. The clamped permittivity along that field is 51.5.", "Of that coefficient, taken as positive, the electrons give +1.57 pm/V and the ions +0.47. The ions' largest parts come from the vibrations at 244 cm⁻¹ (+0.47 pm/V, with its kinetic energy 70% on Ru and 30% on Nb), 249 cm⁻¹ (−0.45 pm/V, with 54% on Ru and 38% on Nb) and 189 cm⁻¹ (+0.30 pm/V, with 65% on Ru and 27% on Nb).", "The electrons' refractive index n at low frequency is 5.276 for light polarised across c and 5.168 along it. A field E changes the refractive index n by −n³rE/2.", "The product n³r reaches 282 pm/V, for about the same light and field as r.", "The ratio of n³r to the clamped permittivity along the field reaches 5.48 pm/V, for about the same light and field as r."]}, "run_times": {"this_property": ["r²SCAN DFPT Raman tensors and χ⁽²⁾ with their ground state (7 atoms, 6×6×6 k-mesh, 11×11×11 k-mesh for the density and further k-points of its own for the field's response): 2.0 min on 16 vCPUs (AMD EPYC).", "r²SCAN DFPT Γ-point phonons, permittivity and Born charges with their ground state (7 atoms, 196 k-points, further k-points of its own for the field's response): 30 s on 16 vCPUs (AMD EPYC).", "Together these used 40 vCPU-minutes."]}}